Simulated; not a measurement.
{"formula": "BiInS3", "space_group": "P2_1/m", "property": "phonon spectrum", "method": {"name": "harmonic phonons by finite displacements in r²SCAN+rVV10", "program": "The DFT code for the forces and phonopy 4.13 for the interpolation, with our own scripts for the force constants and sums", "known_error": "In our tests of r²SCAN on insulators without moments, the highest optical frequency at Γ, without any longitudinal shift, was typically 1.3% from the measured one (91 crystals) and the entropy at 298 K 1.2% (62), with nine in ten within about 6 and 4%, but one soft polar mode was 30% too low."}, "notes": ["The force constants are from frozen waves at 12 distinct wavevectors, on a superlattice that is at least 13 Å across. 3 further waves were calculated apart, and the interpolation doesn't use them.", "The LO–TO splitting is from Born charges and ε∞ found by perturbation theory with r²SCAN.", "The sums over the modes are given whether or not the crystal survives to each temperature, and leave out anharmonicity and thermal expansion.", "An instability between the calculated wavevectors could be missed, as could a weak one to a uniform strain.", "The Debye temperature is that of a Debye spectrum with the same mean frequency, and can lie far from the usual one, which rests on the sound waves.", "A negative frequency is an imaginary one.", "Wavevectors q are in the reciprocal axes of the conventional cell.", "The vibrations are calculated without spin–orbit coupling, which can shift them with such heavy atoms.", "The remaining notes are on the crystal's structure and ground state.", "Without spin–orbit coupling, the gap in r²SCAN+rVV10 of a compound of Pb, Bi or Po can be far wider than the real one, as it is in PbTe and Bi₂Te₃.", "With spin–orbit coupling a gap in r²SCAN+rVV10 is usually too narrow, so it needn't be nearer the real one than the gap without."], "caution": "Some of these results are doubtful; see the notes after them.", "values": {"has_imaginary_modes": false, "highest_frequency_cm-1": 311, "optical_frequencies_at_gamma_cm-1": [41, 50, 56, 63, 76, 78, 78, 103, 123, 124, 154, 176, 178, 190, 191, 208, 209, 215, 218, 240, 241, 252, 271, 274, 277, 292, 309], "frequencies_at_zone_boundary_cm-1": {"q = (0, 0, 1/2)": [19, 32, 34, 37, 55, 60, 61, 71, 76, 78, 108, 132, 136, 140, 148, 191, 204, 207, 208, 228, 236, 236, 236, 242, 269, 270, 279, 282, 302, 306], "q = (1/2, 0, 1/2)": [28, 31, 34, 43, 54, 60, 72, 75, 81, 99, 115, 119, 132, 154, 178, 178, 192, 212, 212, 227, 228, 230, 245, 246, 256, 264, 277, 278, 293, 304], "q = (1/2, 0, 0)": [30, 31, 36, 45, 55, 61, 71, 73, 84, 99, 106, 111, 123, 161, 168, 174, 191, 210, 221, 223, 230, 236, 243, 248, 260, 272, 277, 281, 289, 302], "q = (1/2, 1/2, 0)": [44, 44, 58, 58, 76, 76, 82, 82, 102, 102, 124, 124, 164, 164, 174, 174, 208, 208, 211, 211, 239, 239, 248, 248, 258, 258, 276, 276, 291, 291], "q = (1/2, 1/2, 1/2)": [44, 44, 64, 64, 72, 72, 85, 85, 98, 98, 132, 132, 142, 142, 200, 200, 209, 209, 213, 213, 237, 237, 248, 248, 256, 256, 275, 275, 291, 291], "q = (0, 1/2, 1/2)": [48, 48, 60, 60, 73, 73, 97, 97, 108, 108, 120, 120, 152, 152, 190, 190, 215, 215, 227, 227, 235, 235, 251, 251, 257, 257, 274, 274, 287, 287], "q = (0, 1/2, 0)": [48, 48, 60, 60, 72, 72, 93, 93, 113, 113, 121, 121, 160, 160, 178, 178, 207, 207, 238, 238, 239, 239, 245, 245, 260, 260, 275, 275, 286, 286]}, "dispersion_cm-1": {"(ζ, 0, 0)": {"ζ = 0": [0, 0, 0, 41, 50, 56, 63, 76, 78, 81, 103, 123, 124, 154, 176, 178, 190, 200, 209, 215, 219, 240, 241, 251, 271, 274, 277, 280, 298, 309], "ζ = 1/4*": [-21, 23, 31, 37, 53, 56, 63, 75, 79, 87, 102, 124, 129, 158, 167, 182, 191, 209, 214, 219, 221, 238, 241, 251, 267, 272, 279, 281, 291, 307], "ζ = 1/2": [30, 31, 36, 45, 55, 61, 71, 73, 84, 99, 106, 111, 123, 161, 168, 174, 191, 210, 221, 223, 230, 236, 243, 248, 260, 272, 277, 281, 289, 302]}, "(0, ζ, 0)": {"ζ = 0": [0, 0, 0, 41, 52, 56, 63, 76, 78, 78, 103, 123, 154, 174, 176, 178, 191, 208, 209, 215, 218, 240, 241, 252, 271, 274, 277, 281, 292, 309], "ζ = 1/4": [37, 42, 45, 64, 66, 74, 74, 84, 90, 105, 110, 128, 140, 157, 178, 188, 206, 212, 218, 227, 227, 238, 249, 258, 259, 268, 269, 279, 283, 300], "ζ = 1/2": [48, 48, 60, 60, 72, 72, 93, 93, 113, 113, 121, 121, 160, 160, 178, 178, 207, 207, 238, 238, 239, 239, 245, 245, 260, 260, 275, 275, 286, 286]}, "(0, 0, ζ)": {"ζ = 0": [0, 0, 0, 41, 50, 56, 67, 76, 78, 101, 103, 123, 124, 154, 178, 189, 190, 208, 209, 215, 219, 239, 240, 241, 271, 274, 276, 282, 301, 309], "ζ = 1/4*": [11, 18, 30, 41, 44, 59, 65, 76, 78, 86, 108, 127, 129, 152, 154, 190, 205, 206, 208, 222, 223, 239, 239, 242, 270, 272, 278, 282, 302, 307], "ζ = 1/2": [19, 32, 34, 37, 55, 60, 61, 71, 76, 78, 108, 132, 136, 140, 148, 191, 204, 207, 208, 228, 236, 236, 236, 242, 269, 270, 279, 282, 302, 306]}}, "density_of_states": {"bin_width_cm-1": 20, "percent_of_modes": [1, 4, 8, 11, 7, 5, 5, 4, 5, 6, 8, 9, 10, 10, 6, 1]}, "mean_frequency_cm-1": 168, "mean_frequency_by_element_cm-1": {"Bi": 77, "In": 114, "S": 216}, "debye_temperature_of_the_mean_frequency_K": 322, "widest_gap_cm-1": 0, "zero_point_energy_meV_per_atom": 31.2, "vibrational_free_energy_meV_per_atom": {"50 K": 30, "100 K": 25, "200 K": 4, "298 K": -28, "600 K": -169, "1000 K": -416}, "vibrational_entropy_J_per_K_mol_atoms": {"50 K": 5.6, "100 K": 13.6, "200 K": 26.8, "298 K": 35.8, "600 K": 52.6, "1000 K": 65.2}, "isochoric_heat_capacity_J_per_K_mol_atoms": {"50 K": 8.1, "100 K": 15.6, "200 K": 21.6, "298 K": 23.3, "600 K": 24.5, "1000 K": 24.8}, "isochoric_specific_heat_at_298_K_J_per_g_K": 0.278, "mean_on_site_force_constant_N_per_m": {"Bi": 108, "In": 116, "S": 95}, "rms_displacement_along_one_axis_at_298_K_Å": null, "rms_displacement_along_one_axis_at_0_K_Å": null, "rms_displacement_by_axis_at_298_K_Å": null}, "structure": {"cell": {"a": 6.535, "b": 3.887, "c": 9.791, "beta": 92.66}, "sites": [["Bi", "2e", 0.1092, 0.25, 0.3512], ["In", "2e", 0.7436, 0.25, 0.9946], ["S", "2e", 0.0713, 0.25, 0.851], ["S", "2e", 0.4269, 0.25, 0.1474], ["S", "2e", 0.748, 0.25, 0.4799]], "relaxed_in": "r²SCAN+rVV10", "starting_structure": "a calculated one from the Materials Project"}, "ground_state": {"method": "r²SCAN+rVV10", "program": "dft", "energy_above_hull_meV_per_atom": 29, "magnetic_order": "none"}, "notes_on_the_results": {"notes": ["No mode is imaginary at the wavevectors that were calculated. Between them the interpolation dips to 28i cm⁻¹ in a few modes, which is probably its own error. Calculated directly at q = (1/4, 0, 1/4), where it gave 26i, the lowest mode is 24 cm⁻¹. At its other dips, calculated directly, the lowest mode is 27 cm⁻¹ at q = (1/4, 1/8, 0), 30 cm⁻¹ at q = (1/4, 1/8, −1/2) and 25 cm⁻¹ at q = (1/6, 0, −1/3).", "The optical frequencies at Γ are without the shift of the longitudinal modes, which takes none above the highest.", "The zone's boundary is listed only where a wave doubles the cell. The softest mode there has 39% of its kinetic energy on Bi, 34% on In and 27% on S, and moves the atoms mostly along a.", "The spectrum has no gap wider than 6 cm⁻¹.", "The displacements are unsettled and may be far off, and the sums at 50 to 200 K are less sure than the rest, since they rest on the longest waves, which the interpolation makes too soft.", "The dispersion's lines are in the reciprocal axes of the conventional cell, and run from Γ up to the wave that doubles the primitive cell. A point with * is interpolated, which is least sure for the lowest branches, and can make a real mode imaginary. At ζ = 0 the longitudinal modes have their shift for that direction. Here the interpolation may well make the lowest modes too soft.", "The remaining notes are on the crystal's structure and ground state.", "The crystal lies 29 meV per atom above another structure of this formula, one built by analogy with a form of InSbS₃, in space group Pnma."]}, "run_times": {"this_property": ["r²SCAN+rVV10 single point, 2 runs (10 atoms): 37 s (120 k-points) and 40 s (128 k-points) on 4 vCPUs (Intel Xeon).", "r²SCAN+rVV10 single point, 156 runs: from 7 s (10 atoms, 128 k-points) to 5.4 min (80 atoms, 12 k-points) on 16 vCPUs, summing to 2.8 h.", "r²SCAN DFPT permittivity and Born charges with their ground state (10 atoms, 60 k-points, further k-points of its own for the field's response): 39 s on 16 vCPUs (AMD EPYC).", "phonopy, phonon spectrum and thermal properties from given force constants (10 atoms): 3 s on 4 vCPUs (AMD EPYC).", "r²SCAN+rVV10 single point (10 atoms, 96 k-points): 13 s on 4 vCPUs (AMD EPYC).", "r²SCAN+rVV10 single point, 10 runs (40 atoms, 24 k-points): 37 to 79 s each on 16 vCPUs (AMD EPYC), summing to 7.6 min.", "phonopy, phonon density of states from given force constants (10 atoms): 2 s on 4 vCPUs (AMD EPYC).", "phonopy, phonon dispersion from given force constants (10 atoms): 2 s on 4 vCPUs (AMD EPYC).", "Together these used 47 vCPU-hours."]}}